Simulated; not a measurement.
{"material": "K(110) on Mo₂C(101) (ζ-Fe₂N structure)", "family": "metal films on conducting carbides and nitrides", "design": {"metal": "K(110)", "substrate": "Mo2C(101)"}, "interface": "K(110) on Mo₂C(101) (ζ-Fe₂N structure)", "metal_structure": "bcc", "model": "A clean film on a clean face, at 0 K. It is strained to a common cell with at least six of its atoms to a layer, and never to a smaller one or a multiple of that, even where the two lattices match, so it usually meets the face at many different sites. The work of adhesion is the work to part them, or twice the metal's surface energy if that is less. The contact angle follows from it by the Young–Dupré equation.", "method": "r²SCAN+rVV10 with PAW, in the DFT code. The learned potential PET-MAD searched for the face's reconstruction and the film's placing, and DFT relaxed the lowest that it found, with the ceramic's lower half held and the film's outer layers rigid. There is no dipole correction. The search had left different reconstructions on the slab's top and its underside, and the film was laid on each. The first is the top's, and the second is the underside's, copied to the top. The work is counted from the more stable interface, which is the second, to the lower of the two bare slabs and of the two free films. The structures, the distances and the work before the sides relax are that interface's. The ceramic's surface energy is that of a slab with the lower of those two reconstructions on both sides, by r²SCAN+rVV10, with its own PAW datasets and a smooth cutoff centred on 450 eV. The metal's surface energy is for the film's own strain, by r²SCAN+rVV10, with its own PAW datasets and a smooth cutoff centred on 300 eV. The crystal was strained in the plane as the film is, and its planes' spacing was relaxed. A slab of eight such planes, with one cell in the plane and so no room to reconstruct, was relaxed, and counted from that crystal. With no strain that method gives 0.14 J/m², against 0.13 at 450 eV in the DFT code. Each material's crystal and the ceramic's surface energy were calculated once beforehand, and aren't among this design's timed runs. The crystals are from the DFT code.", "check_against_measurements": {"summary": "The work of adhesion was compared with published wetting, mostly read at second hand (Samsonov 1980, Xiao 1996, Nicholas 1998, Frage 2002, and others). Nearly all is of liquid drops, whose works were divided by 0.78, the median ratio of the liquids' measured tensions to the calculated surface energies. Only six pairs on these crystals were scored, too few for a verdict. Changes between Ag, Cu, Co and Ni on TiN were 0.89 J/m² off, against 1.68 for predicting none. The one change of substrate was 2.7 J/m² off, against a single doubtful angle for Co on ZrN, so the least change is supported only for a change of metal. On TiN and TiC, Ag, Cu, Co and Sn came out 0.5 to 1.2 J/m² too high. Pairs that reacted in the laboratory or were disputed were left out, though some are allowed here, such as Co on TiC. The angle was not scored, and the height is unchecked. Those six are all on the rock salt structure. Two that were found later, Cu on Mo₂C and Ag on Ti₂SnC, were missed by 0.1 and 0.2 J/m². The second was calculated to wet fully, so its value is just twice silver's surface energy. The other structures are unchecked, as are films of Sb, Bi and compounds.", "properties": {"work of adhesion": {"bar": "missed, with an error in a change of 1.30 J/m² where at most 0.45 was allowed, on 4 independent changes where 8 were needed", "least_change_taken_as_resolved": "1.5 J/m²"}}}, "caution": "Some of these results are doubtful; see the notes after them.", "work_of_adhesion_J_per_m2": 0.27, "work_to_part_J_per_m2": 1.0, "work_to_part_before_sides_relax_J_per_m2": 1.1, "work_to_part_by_PET_MAD_J_per_m2": 0.77, "given_back_as_sides_relax_J_per_m2": {"film": 0.07, "ceramic": 0.02}, "contact_angle_degrees": 0, "metal_surface_energy_J_per_m2": 0.14, "ceramic_surface_energy_mean_of_both_faces_J_per_m2": 3.02, "first_layer_above_highest_ceramic_atom_angstrom": 2.37, "first_layer_to_nearest_ceramic_atom": {"K–Mo": {"least_angstrom": 3.22, "mean_angstrom": 3.4, "film_atoms": 6, "film_atoms_near_the_least": 6, "near_means_within_angstrom": 0.35}, "K–C": {"least_angstrom": 2.83, "mean_angstrom": 2.95, "film_atoms": 6, "film_atoms_near_the_least": 6, "near_means_within_angstrom": 0.35}}, "in_the_top_angstrom_of_a_cell_of_the_bare_face": "4 Mo and 3 C, for the reconstruction under the film", "area_angstrom2": 127.2, "film_principal_strains": [0.0534, 0.0126], "angle_as_laid_between_film_shortest_in_plane_bond_and_face_shortest_repeat_degrees": 30.2, "k_mesh": [3, 2, 1], "crystals": ["Mo₂C is indexed in Pbcn, with a = 4.718 Å, b = 6.040 Å, c = 5.197 Å, as DFT relaxed it. It started from the Materials Project's entry mp-1552, which PET-MAD relaxed first."], "structure_relaxed_by_PET_MAD": {"cell_angstrom": [[-7.02, 6.04, 0.0], [-7.02, -12.08, 0.0], [0.0, 0.0, 33.787]], "elements": ["Mo", "Mo", "Mo", "Mo", "Mo", "Mo", "C", "C", "C", "C", "C", "C", "Mo", "Mo", "Mo", "Mo", "Mo", "Mo", "Mo", "Mo", "Mo", "Mo", "Mo", "Mo", "C", "C", "C", "C", "C", "C", "Mo", "Mo", "Mo", "Mo", "Mo", "Mo", "Mo", "Mo", "Mo", "Mo", "Mo", "Mo", "C", "C", "C", "C", "C", "C", "Mo", "Mo", "Mo", "Mo", "Mo", "Mo", "Mo", "Mo", "Mo", "Mo", "Mo", "Mo", "C", "C", "C", "C", "C", "C", "Mo", "Mo", "Mo", "Mo", "Mo", "Mo", "Mo", "Mo", "Mo", "Mo", "Mo", "Mo", "C", "C", "C", "C", "C", "C", "Mo", "Mo", "Mo", "Mo", "Mo", "Mo", "Mo", "Mo", "Mo", "Mo", "Mo", "Mo", "C", "C", "C", "C", "C", "C", "Mo", "Mo", "Mo", "Mo", "Mo", "Mo", "K", "K", "K", "K", "K", "K", "K", "K", "K", "K", "K", "K", "K", "K", "K", "K", "K", "K", "K", "K", "K", "K", "K", "K"], "positions_angstrom": [[-6.094, -8.302, 5.5], [-6.094, 3.778, 5.5], [-6.094, -2.262, 5.5], [-13.255, -5.281, 5.655], [-6.236, 0.759, 5.655], [-6.236, -5.281, 5.655], [-8.303, -5.338, 5.688], [-1.283, 0.702, 5.688], [-8.303, 0.702, 5.688], [-11.748, -3.767, 5.515], [-4.729, 2.273, 5.515], [-4.729, -3.767, 5.515], [-10.371, -5.283, 6.053], [-3.352, 0.756, 6.053], [-3.352, -5.283, 6.053], [-10.419, -2.264, 6.266], [-10.419, -8.304, 6.266], [-3.399, -2.264, 6.266], [-8.244, -3.729, 7.119], [-8.244, -9.769, 7.119], [-8.244, 2.31, 7.119], [-8.212, -0.7, 7.238], [-8.212, -6.74, 7.238], [-1.192, -0.7, 7.238], [-4.725, -6.781, 5.513], [-11.745, -6.781, 5.513], [-4.725, -0.741, 5.513], [-6.771, -8.296, 7.381], [-6.771, 3.784, 7.381], [-6.771, -2.256, 7.381], [-5.303, -6.77, 7.677], [-12.323, -6.77, 7.677], [-5.303, -0.73, 7.677], [-12.329, -3.798, 7.677], [-5.309, 2.242, 7.677], [-5.309, -3.798, 7.677], [-10.127, -2.226, 8.815], [-10.127, -8.266, 8.815], [-3.107, -2.226, 8.815], [-10.096, -5.324, 8.804], [-3.076, 0.716, 8.804], [-10.096, 0.716, 8.804], [-12.168, -5.301, 9.147], [-5.149, 0.739, 9.147], [-5.149, -5.301, 9.147], [-8.659, -3.759, 9.147], [-8.659, -9.799, 9.147], [-8.659, 2.281, 9.147], [-7.227, -5.304, 9.407], [-7.227, -11.344, 9.407], [-7.227, 0.736, 9.407], [-7.194, -2.284, 9.443], [-7.194, -8.324, 9.443], [-7.194, 3.756, 9.443], [-12.014, -3.758, 10.585], [-4.999, 2.28, 10.59], [-4.997, -3.761, 10.589], [-4.968, -6.771, 10.604], [-11.992, -6.767, 10.613], [-4.974, -0.729, 10.609], [-7.093, -0.752, 10.854], [-7.089, -6.793, 10.848], [-7.09, 5.288, 10.851], [-10.572, -2.262, 10.912], [-10.574, -8.302, 10.912], [-3.551, -2.262, 10.909], [-9.171, -0.716, 11.266], [-9.17, -6.758, 11.253], [-2.148, -0.715, 11.255], [-9.144, -3.792, 11.2], [-9.14, -9.825, 11.204], [-9.138, 2.253, 11.202], [-6.903, -8.287, 12.29], [-6.89, 3.81, 12.312], [-6.896, -2.236, 12.313], [-6.896, -11.344, 12.319], [-6.905, 0.745, 12.311], [-6.904, -5.292, 12.292], [-7.504, -5.296, 14.487], [-7.467, -11.335, 14.485], [-7.486, 0.72, 14.518], [-12.483, -3.783, 12.655], [-5.46, 2.266, 12.661], [-5.463, -3.775, 12.662], [-11.037, -5.313, 12.908], [-4.012, 0.742, 12.912], [-4.02, -5.305, 12.923], [-11.01, -2.304, 12.952], [-11.011, -8.333, 12.945], [-3.979, -2.305, 12.94], [-8.803, -3.77, 13.795], [-8.8, -9.83, 13.808], [-8.803, 2.237, 13.816], [-8.857, -0.765, 13.993], [-8.854, -6.807, 13.981], [-1.822, -0.756, 13.975], [-3.887, -6.782, 14.381], [-10.878, -6.779, 14.434], [-3.857, -0.734, 14.391], [-7.472, -2.27, 14.503], [-7.485, -8.315, 14.488], [-7.486, 3.769, 14.505], [-5.98, -6.797, 14.39], [-12.96, -6.801, 14.42], [-5.932, -0.759, 14.382], [-6.099, -9.808, 14.539], [-6.13, 2.245, 14.537], [-6.123, -3.799, 14.543], [-10.402, 3.538, 16.657], [-10.733, 9.402, 16.664], [-11.527, -0.617, 17.186], [-14.47, 5.218, 17.275], [-14.722, -5.461, 17.311], [-17.272, 1.168, 16.625], [-10.845, 6.406, 20.719], [-5.658, 5.252, 20.896], [-12.998, 2.324, 20.818], [-8.498, 1.545, 20.869], [-15.103, -1.726, 20.599], [-10.475, -2.745, 20.992], [-9.454, 3.843, 24.538], [-11.794, 8.876, 24.538], [-11.794, -0.184, 24.538], [-14.133, 4.849, 24.538], [-14.133, -4.211, 24.538], [-16.473, 0.823, 24.538], [-10.624, 6.359, 28.287], [-5.944, 5.353, 28.287], [-12.964, 2.333, 28.287], [-8.284, 1.326, 28.287], [-15.303, -1.694, 28.287], [-10.624, -2.701, 28.287]]}, "structure_relaxed_by_DFT": {"cell_angstrom": [[-7.02, 6.04, 0.0], [-7.02, -12.08, 0.0], [0.0, 0.0, 33.787]], "elements": ["Mo", "Mo", "Mo", "Mo", "Mo", "Mo", "C", "C", "C", "C", "C", "C", "Mo", "Mo", "Mo", "Mo", "Mo", "Mo", "Mo", "Mo", "Mo", "Mo", "Mo", "Mo", "C", "C", "C", "C", "C", "C", "Mo", "Mo", "Mo", "Mo", "Mo", "Mo", "Mo", "Mo", "Mo", "Mo", "Mo", "Mo", "C", "C", "C", "C", "C", "C", "Mo", "Mo", "Mo", "Mo", "Mo", "Mo", "Mo", "Mo", "Mo", "Mo", "Mo", "Mo", "C", "C", "C", "C", "C", "C", "Mo", "Mo", "Mo", "Mo", "Mo", "Mo", "Mo", "Mo", "Mo", "Mo", "Mo", "Mo", "C", "C", "C", "C", "C", "C", "Mo", "Mo", "Mo", "Mo", "Mo", "Mo", "Mo", "Mo", "Mo", "Mo", "Mo", "Mo", "C", "C", "C", "C", "C", "C", "Mo", "Mo", "Mo", "Mo", "Mo", "Mo", "K", "K", "K", "K", "K", "K", "K", "K", "K", "K", "K", "K", "K", "K", "K", "K", "K", "K", "K", "K", "K", "K", "K", "K"], "positions_angstrom": [[-6.094, -8.302, 5.5], [-6.094, 3.778, 5.5], [-6.094, -2.262, 5.5], [-13.255, -5.281, 5.655], [-6.236, 0.759, 5.655], [-6.236, -5.281, 5.655], [-8.303, -5.338, 5.688], [-1.283, 0.702, 5.688], [-8.303, 0.702, 5.688], [-11.748, -3.767, 5.515], [-4.729, 2.273, 5.515], [-4.729, -3.767, 5.515], [-10.371, -5.283, 6.053], [-3.352, 0.756, 6.053], [-3.352, -5.283, 6.053], [-10.419, -2.264, 6.266], [-10.419, -8.304, 6.266], [-3.399, -2.264, 6.266], [-8.244, -3.729, 7.119], [-8.244, -9.769, 7.119], [-8.244, 2.31, 7.119], [-8.212, -0.7, 7.238], [-8.212, -6.74, 7.238], [-1.192, -0.7, 7.238], [-4.725, -6.781, 5.513], [-11.745, -6.781, 5.513], [-4.725, -0.741, 5.513], [-6.771, -8.296, 7.381], [-6.771, 3.784, 7.381], [-6.771, -2.256, 7.381], [-5.303, -6.77, 7.677], [-12.323, -6.77, 7.677], [-5.303, -0.73, 7.677], [-12.329, -3.798, 7.677], [-5.309, 2.242, 7.677], [-5.309, -3.798, 7.677], [-10.127, -2.226, 8.815], [-10.127, -8.266, 8.815], [-3.107, -2.226, 8.815], [-10.096, -5.324, 8.804], [-3.076, 0.716, 8.804], [-10.096, 0.716, 8.804], [-12.168, -5.301, 9.147], [-5.149, 0.739, 9.147], [-5.149, -5.301, 9.147], [-8.659, -3.759, 9.147], [-8.659, -9.799, 9.147], [-8.659, 2.281, 9.147], [-7.227, -5.304, 9.407], [-7.227, -11.344, 9.407], [-7.227, 0.736, 9.407], [-7.194, -2.284, 9.443], [-7.194, -8.324, 9.443], [-7.194, 3.756, 9.443], [-12.05, -3.74, 10.59], [-5.033, 2.299, 10.591], [-5.031, -3.74, 10.593], [-4.985, -6.761, 10.614], [-12.002, -6.762, 10.614], [-4.984, -0.722, 10.613], [-7.094, -0.752, 10.863], [-7.097, -6.791, 10.861], [-7.092, 5.286, 10.864], [-10.574, -2.263, 10.916], [-10.573, -8.308, 10.912], [-3.552, -2.267, 10.912], [-9.158, -0.709, 11.233], [-9.163, -6.748, 11.222], [-2.135, -0.713, 11.224], [-9.123, -3.809, 11.206], [-9.116, -9.848, 11.215], [-9.113, 2.231, 11.214], [-6.925, -8.299, 12.312], [-6.92, 3.785, 12.329], [-6.915, -2.253, 12.325], [-6.919, -11.35, 12.334], [-6.926, 0.728, 12.339], [-6.924, -5.31, 12.334], [-7.525, -5.299, 14.52], [-7.493, -11.338, 14.491], [-7.506, 0.724, 14.526], [-12.49, -3.786, 12.655], [-5.473, 2.255, 12.656], [-5.469, -3.784, 12.663], [-11.057, -5.336, 12.816], [-4.027, 0.716, 12.814], [-4.026, -5.322, 12.823], [-11.018, -2.319, 12.935], [-11.025, -8.351, 12.928], [-3.997, -2.315, 12.926], [-8.838, -3.765, 13.717], [-8.849, -9.826, 13.741], [-8.845, 2.247, 13.743], [-8.878, -0.759, 13.957], [-8.878, -6.798, 13.931], [-1.846, -0.75, 13.93], [-3.917, -6.728, 14.374], [-10.901, -6.729, 14.424], [-3.871, -0.67, 14.396], [-7.502, -2.272, 14.508], [-7.527, -8.318, 14.502], [-7.517, 3.768, 14.518], [-6.021, -6.807, 14.36], [-12.992, -6.813, 14.414], [-5.952, -0.767, 14.376], [-6.146, -9.804, 14.55], [-6.163, 2.259, 14.55], [-6.157, -3.779, 14.564], [-10.335, 3.568, 16.618], [-10.533, 9.448, 16.615], [-11.518, -0.561, 17.193], [-14.438, 5.319, 17.274], [-14.674, -5.567, 17.307], [-17.173, 1.253, 16.585], [-10.765, 6.402, 20.821], [-5.665, 5.257, 20.878], [-13.017, 2.328, 20.671], [-8.432, 1.578, 20.873], [-15.078, -1.794, 20.669], [-10.505, -2.738, 20.97], [-9.452, 3.843, 24.515], [-11.792, 8.876, 24.515], [-11.792, -0.184, 24.515], [-14.132, 4.849, 24.515], [-14.132, -4.211, 24.515], [-16.472, 0.823, 24.515], [-10.622, 6.359, 28.264], [-5.942, 5.353, 28.264], [-12.962, 2.333, 28.264], [-8.282, 1.326, 28.264], [-15.302, -1.694, 28.264], [-10.622, -2.701, 28.264]]}, "work_of_adhesion_is_capped": "The calculated work to part is larger than the metal's own work of cohesion, so the work of adhesion is the latter. The work to part is the interface's, and a margin of under about 0.1 J/m² doesn't settle which would break first.", "notes_on_the_results": {"warnings": ["The first layer's atoms have moved sideways against one another by 1.0 Å in rms, so that layer has turned or rearranged under the rest of the film, and the results are for that structure. In PET-MAD this placing takes 0.77 J/m² to part, against a median of 0.76 for all 16.", "The face's reconstructions come from short searches, so the film or the bare face may prefer yet another.", "To fit the cell, the film's area is enlarged by over 5%. The metal's surface energy is that strained film's. The comparison with measurements used unstrained ones, so it doesn't test this one.", "The work to part, the contact angle and any cap on the work of adhesion are the strained film's too. A thick film or a drop would shed the strain, and its values would need a less strained cell."]}, "run_times": ["search of a film's placings with PET-MAD (132 atoms): 122 s on 16 vCPUs (AMD EPYC).", "r²SCAN+rVV10 relaxation of a slab, 5 runs (24 to 132 atoms): 17 to 375 s each on 16 vCPUs (AMD EPYC).", "r²SCAN+rVV10 single point of a bare slab, 2 runs (108 atoms): 83 to 94 s each on 16 vCPUs (AMD EPYC, Intel Xeon).", "r²SCAN+rVV10 single point of a bare film in the DFT code, 2 runs (24 atoms): 14 to 25 s each on 16 vCPUs (AMD EPYC, Intel Xeon).", "r²SCAN+rVV10 single point of a joined cell, 2 runs (132 atoms): 107 to 119 s each on 16 vCPUs (AMD EPYC).", "search of a film's placings with PET-MAD (132 atoms): 92 s on 16 vCPUs (AMD EPYC).", "r²SCAN+rVV10 relaxation of a joined cell (132 atoms): 309 s on 16 vCPUs (AMD EPYC).", "r²SCAN+rVV10 relaxation of a bare slab, 2 runs (108 atoms): 330 to 782 s each on 16 vCPUs (Intel Xeon).", "r²SCAN+rVV10 relaxation of a bare film in the DFT code, 2 runs (24 atoms): 30 to 142 s each on 16 vCPUs (AMD EPYC).", "r²SCAN+rVV10 relaxation of a metal's crystal and slab, 2 runs (8 atoms): 7 to 11 s each on 16 vCPUs (AMD EPYC)."]}